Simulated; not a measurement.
{"formula": "NbNiIrAl", "space_group": "I-4m2", "property": "magnetic ground state among collinear orders", "method": {"name": "r²SCAN", "program": "dft", "known_error": "On metals of V to Ni other than oxides and halides in our tests, it told rightly whether a magnet has a net moment or is an antiferromagnet in 82 of 96, made strong magnets' net moments 14% too large on average, and gave moments to 13 of 22 that have no magnetic order. Its competing phases and elements may have used any of our builds. Put on one zero, their energies agreed within 0.13 meV per atom in nine of ten, but about one magnetic run in fifty ended in another state."}, "notes": ["The moments are spins alone, and a site's is that within a sphere whose radius is about 0.4 of its atom's shortest bond.", "The values with spin–orbit coupling rest on a further run, with no atom moved and the spins started along c. All the others leave it out.", "Moments that are too large can reverse the polarisation's sign, as they do in iron.", "In our tests r²SCAN made most magnetic metals' net moments too large, a few by over half. A weak moment can be several times too large, and even a large one may not be real."], "caution": "Some of these results are doubtful; see the notes after them.", "structure": {"cell": {"a": 4.077, "c": 6.885}, "sites": [["Nb", "2a", 0, 0, 0], ["Ni", "2c", 0, 0.5, 0.25], ["Ir", "2d", 0, 0.5, 0.75], ["Al", "2b", 0, 0, 0.5]], "relaxed_in": "r²SCAN", "starting_structure": "a calculated one from the Alexandria database"}, "values": {"magnetic_order": "ferromagnetic", "kind_of_order_is_decided_in_this_method": true, "net_moment_μB_per_formula_unit": 1.03, "magnetisation_T": 0.21, "site_moments_μB": {"Nb": 0.19, "Ni": 0.67, "Ir": 0.13}, "spin_polarisation_at_fermi_level_percent": -34, "with_spin_orbit": {"sizes_of_spin_moments_μB": {"Nb": 0.18, "Ni": 0.67}, "net_spin_moment_μB_per_formula_unit": 1.02}, "without_it_on_the_same_k_points": {"sizes_of_spin_moments_μB": {"Nb": 0.18, "Ni": 0.67}, "net_spin_moment_μB_per_formula_unit": 1.03}, "list_of_orders": [{"order": "parallel spins", "energy_meV_per_magnetic_atom": 0}, {"order": "spins opposed in none of the Ni–Ni pairs at 4.08 Å, half at 4.49 Å and all at 6.89 Å", "energy_meV_per_magnetic_atom": 25}, {"order": "spins opposed in all of the Ni–Ni pairs at 4.08 Å, half at 4.49 Å and none at 6.89 Å", "energy_meV_per_magnetic_atom": 31}, {"order": "spins opposed in half of the Ni–Ni pairs at 4.08 Å, 1/4 at 4.49 Å and none at 6.89 Å", "energy_meV_per_magnetic_atom": 31}]}, "ground_state": {"method": "r²SCAN", "program": "dft", "energy_above_hull_meV_per_atom": 56}, "notes_on_the_results": {"notes": ["By their coarse meshes of k-points, the list's energies can be several meV off.", "The polarisation is averaged over about 0.1 eV, and is negative since it favours the minority spin.", "This is the lowest state found from nine collinear starts. The list's distances and energies, per Ni, are from rougher runs with fewer k-points, on the structure relaxed from parallel spins. With the two compared states relaxed and with the full k-points, the best other state of short period (spins opposed in all of the pairs at 4.08 Å, half at 4.49 Å and none at 6.89 Å) lies 31 meV per Ni higher. An order that turns over less often, as with two layers up and two down, or unevenly, as with one spin in four, lies closer to parallel spins, at +25 meV per Ni in the rougher runs, but isn't counted as the best other state. The list leaves out further states, from +34 up."]}}